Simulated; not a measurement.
{"material": "amorphous Ge₃₅Sb₁₅S₅₀", "nominal_atomic_percent": {"Ge": 35.0, "S": 50.0, "Sb": 15.0}, "how_its_cells_were_made": "A learned potential (a NEP) cooled 6 melts of about 100 atoms (starting temperature 1200 K) at 0.7 K/ps, under 0.3 GPa, and another, PET-MAD, annealed them. VASP, in r²SCAN+rVV10 without spin, then relaxed each glass's atoms and volume at 0 K. The melts were cooled under a load, which was chosen to bring six trial glasses near their measured densities. So fast a quench leaves more disorder than a real glass has, and the composition may really crystallise or unmix.", "cell": "Number 5 of 6. One cell's values scatter about the glass's.", "atoms_in_the_cell": {"Ge": 34, "S": 48, "Sb": 14}, "structure": {"method": "A learned potential's quench, last relaxed in r²SCAN+rVV10 by our DFT code.", "cubic_cell_side_angstrom": 13.505, "positions_angstrom": {"Ge": [[5.55, 4.5, 7.27], [3.79, 7.61, 6.3], [4.73, 2.41, 13.38], [2.4, 2.56, 7.13], [5.77, 9.24, 12.39], [3.59, 12.51, 8.56], [7.27, 10.89, 2.18], [10.72, 6.14, 11.16], [13.46, 7.3, 1.96], [4.69, 1.6, 11.02], [13.39, 13.13, 9.22], [2.51, 5.27, 13.19], [13.14, 3.25, 5.63], [10.26, 7.05, 2.88], [11.8, 10.03, 4.89], [1.17, 10.23, 7.22], [8.64, 11.58, 11.34], [11.25, 6.37, 5.31], [11.29, 8.61, 11.46], [1.14, 0.11, 11.43], [3.74, 0.93, 4.07], [0.07, 7.53, 9.29], [8.49, 10.23, 6.01], [2.98, 4.99, 4.26], [12.19, 12.14, 13.45], [11.07, 9.92, 0.05], [6.77, 3.49, 4.01], [10.2, 0.96, 13.27], [5.43, 10.28, 7.35], [2.48, 2.06, 0.83], [6.71, 1.61, 1.21], [3.12, 7.64, 0.55], [0.65, 12.71, 5.21], [12.47, 1.87, 8.41]], "S": [[1.1, 8.03, 3.86], [7.96, 0.63, 13.05], [3.45, 3.17, 9.94], [7.74, 3.44, 1.95], [11.75, 1.58, 6.2], [6.47, 10.41, 10.67], [10.79, 2.9, 9.42], [11.35, 0.14, 1.48], [9.0, 10.74, 0.03], [2.19, 10.68, 9.13], [12.76, 5.76, 12.5], [7.73, 11.0, 8.06], [1.69, 0.27, 7.82], [9.95, 5.85, 1.01], [1.86, 6.42, 9.95], [8.32, 5.17, 8.75], [0.85, 11.94, 12.95], [4.52, 3.19, 3.51], [2.39, 0.37, 2.21], [2.43, 10.95, 5.52], [10.4, 3.08, 12.73], [9.37, 8.36, 6.78], [1.55, 2.49, 4.88], [0.85, 1.9, 12.78], [5.66, 7.92, 7.77], [9.62, 4.59, 5.48], [4.83, 6.75, 4.25], [0.54, 8.1, 7.15], [11.73, 6.33, 9.06], [3.46, 13.17, 11.02], [1.78, 4.09, 1.52], [11.16, 13.17, 11.68], [5.44, 10.85, 0.46], [7.33, 7.72, 12.85], [1.04, 8.86, 0.58], [12.79, 11.41, 6.79], [11.52, 8.9, 2.08], [4.75, 4.63, 13.1], [13.04, 11.44, 3.35], [0.29, 3.72, 7.78], [3.79, 8.4, 11.96], [8.29, 8.12, 3.06], [3.37, 5.23, 6.71], [6.44, 10.31, 5.19], [9.87, 11.44, 4.81], [12.73, 4.85, 4.21], [10.13, 10.06, 10.1], [13.32, 9.23, 10.71]], "Sb": [[1.69, 10.14, 2.82], [7.48, 3.92, 10.73], [9.23, 3.25, 7.52], [6.95, 1.28, 9.59], [4.99, 9.3, 2.43], [6.6, 7.0, 1.6], [5.04, 5.13, 9.86], [6.1, 13.34, 3.14], [7.6, 1.2, 5.18], [8.19, 8.73, 9.04], [1.01, 4.37, 11.09], [6.99, 5.86, 5.37], [5.48, 1.75, 7.13], [11.85, 4.3, 0.83]]}}, "density": {"method": "The volume that VASP's r²SCAN+rVV10 gave after the learned potential's quench.", "known_error": "It was about 4% under the measured density in 32 chalcogenide glasses and films.", "g_per_cm3": 3.85}, "thermal_conductivity": {"method": "Calculated by the harmonic theory of Allen and Feldman, in r²SCAN+rVV10 without spin, by our plane-wave PAW DFT code. That relaxed the cell's atoms again at its volume, to 0.003 eV/Å, and found its force constants by perturbation theory, at 300 eV and Γ. They were interpolated to 4×4×4 wavevectors, with the long-ranged forces of the Born charges. A mode's diffusivity sums its couplings to the others by the heat flux, and we gave that sum's delta function a Gaussian's standard deviation of 0.55 meV, which is four spacings of the lower half of the modes. The modes have Bose–Einstein statistics, and the structure is frozen at every temperature. Anharmonicity, the long free paths of sound waves, any electrons' heat and a film's interfaces are left out.", "known_error": "It usually reads low, and it failed its check on changes. For about 35 chalcogenide glasses and films at room temperature, it gave a median of about 0.75 of the measured value, and 0.6 to 1.15 for eight in ten. Most bulk selenides read about 0.7, as did Ge₂Sb₂Te₅, the best-measured film, while one laboratory's films and two Te-rich glasses mostly read high. It followed the changes among bulk Ge–Ga–Se glasses, but among like tellurides it did worse than assuming none. Other temperatures are unchecked, and many such glasses soften or crystallise below 600 K.", "at_300_k_w_per_m_k": 0.204, "along_x_y_and_z_at_300_k_w_per_m_k": [0.228, 0.18, 0.204], "by_temperature_w_per_m_k": {"100 K": 0.167, "150 K": 0.186, "200 K": 0.196, "250 K": 0.201, "300 K": 0.204, "400 K": 0.208, "500 K": 0.209, "600 K": 0.21}}, "dielectric_response": {"method": "Perturbation theory in r²SCAN+rVV10 by our DFT code, on one shifted k-point, with the ions' part from the harmonic modes at Γ. One soft mode can dominate that part in a cell.", "known_error": "These weren't checked against measurements, and defect levels in a quenched cell's gap can inflate them. In 99 chalcogenide cells the electronic constant was a median 6% above that of a method in VASP, and the static one 9%. In this cell, the program warned that the k-points may be too few for this response.", "electronic_dielectric_constant": 9.93, "static_dielectric_constant": 18.6, "mean_born_charges_e": {"Ge": 2.25, "S": -2.08, "Sb": 1.68}}, "run_times": ["r²SCAN+rVV10 relaxation, perturbation theory with a field and Allen–Feldman sums in our DFT code (96 atoms): 619 s on 16 vCPUs (AMD EPYC)."]}